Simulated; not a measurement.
{"formula": "Mg3Zn2Ga4", "space_group": "C2/m", "property": "orbital make-up of the electronic states", "method": {"name": "r²SCAN, with Löwdin's projections of the states", "program": "our DFT code", "known_error": "In our tests on 61 crystals, our DFT code and VASP agreed within 0.05 eV on a centre and 1 point on a share nine times in ten, but another choice of orbitals often changes a share by 10 to 60% of itself, and typically moves a centre by 0.1 eV, or by 0.3 for an early metal's d and 0.7 for a metal's p."}, "notes": ["Our DFT code projects the states on free atoms' orbitals, made orthogonal by Löwdin's method, and our own script averages over energy, so counts and shares are approximate.", "A shell's centre is the mean energy of the middle 80% of its filled states, over all its element's atoms, and its marks are the means around their 10% and 90% points. Its count includes its share of the bonds, so a formally empty shell has one too.", "In our tests against measurement (in arXiv:1505.05245 and arXiv:2007.11150), r²SCAN put the d states of Zn and Cd 1.6 to 3.2 eV too high.", "Energies are from the Fermi level, and states are counted down to −17 eV. A shell may have gaps between its marks, so its centre is a mean and needn't be a level. Weight in a distant band can pull a mark far out, and the centre too.", "Densities of states are of both spins, and are converged to about 5%, except beside narrow peaks and in dips. Those at the Fermi level are averaged over about 0.1 eV, so beside a steep edge they take in its tail.", "The rest of the states lies in shells that aren't named, such as most elements' outer s, or in no orbital, as between the atoms. Most metals' empty p shells aren't projected on, so their neighbours' counts and shares take in part of that weight."], "values": {"filled_shells": {"Zn 3d": {"electrons_per_atom": 10.0, "centre_eV": -7.95, "lower_mark_eV": -8.2, "upper_mark_eV": -7.7}, "Ga 4s": {"electrons_per_atom": 1.3, "centre_eV": -6.79, "lower_mark_eV": -9.8, "upper_mark_eV": -2.2}, "Ga 4p": {"electrons_per_atom": 3.0, "centre_eV": -3.4, "lower_mark_eV": -7.7, "upper_mark_eV": -0.8}}, "states_at_the_fermi_level_per_eV_per_atom": 0.25, "mean_states_per_eV_per_atom_in_ranges_from_the_fermi_level": {"−1.5 to 0 eV": 0.3, "−0.3 to 0 eV": 0.26, "0 to 0.3 eV": 0.25, "0 to 1.5 eV": 0.31}, "shares_at_the_fermi_level_percent": {"Ga 4p": 50, "Ga 4s": 13, "Zn 3d": 1, "the rest": 37}, "states_at_the_fermi_level_per_eV_per_atom_of_its_element": {"Zn 3d": 0.009, "Ga 4s": 0.074, "Ga 4p": 0.28}}, "structure": {"cell": {"a": 9.775, "b": 4.198, "c": 8.541, "beta": 113.14}, "sites": [["Mg", "2a", 0, 0, 0], ["Mg", "4i", 0.3191, 0, 0.3742], ["Zn", "4i", 0.4068, 0, 0.7389], ["Ga", "4i", 0.0163, 0, 0.3577], ["Ga", "4i", 0.2518, 0, 0.9104]], "relaxed_in": "r²SCAN", "starting_structure": "a calculated one from the Alexandria database"}, "ground_state": {"method": "r²SCAN", "program": "our DFT code", "energy_above_hull_meV_per_atom": 35, "magnetic_order": "none"}, "notes_on_the_results": {"notes": ["Within 1.5 eV of the Fermi level the density of states, per eV and atom and averaged over about 0.1 eV, is highest (0.36) at +1.40 eV. Within 1.5 eV of the Fermi level it is lowest (0.24) at +0.25 eV."]}, "run_times": {"this_property": ["Our DFT code, r²SCAN single point with density of states (9 atoms, 10×10×10 k-mesh, 18×18×18 k-mesh for the density of states): 88 s on 16 vCPUs (AMD EPYC)."]}}